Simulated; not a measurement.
{"formula": "SrAu2In", "space_group": "P6_3/mmc", "property": "Mössbauer parameters", "of": {"nucleus": "197Au"}, "method": {"name": "r²SCAN", "program": "dft", "known_error": "Those of linear gold(I) were 11 to 38% too small, and those of square-planar gold(III) up to 1.9 mm/s off, most of all where the measured one is near zero."}, "notes": ["Spin–orbit coupling is left out, which can move the gradients at and beside Au and In. In our tests it moved some heavy elements' by next to nothing, and Bi's in Bi₂Se₃ by over half.", "The line was fitted to shifts from −1.47 to +2.45 mm/s, so one outside that range may be further off."], "values": {"sites": {"Au": {"isomer_shift_mm_per_s": null, "quadrupole_splitting_mm_per_s": 1.66, "Vzz_1e21_V_per_m2": 15.6, "asymmetry": 0, "Vzz_axis": "along c"}}}, "structure": {"cell": {"a": 4.772, "c": 10.056}, "sites": [["Sr", "2c", "1/3", "2/3", 0.25], ["Au", "4f", "1/3", "2/3", 0.5721], ["In", "2a", 0, 0, 0]], "relaxed_in": "r²SCAN", "starting_structure": "a calculated one from the Alexandria database"}, "ground_state": {"method": "r²SCAN", "program": "dft", "energy_above_hull_meV_per_atom": 57, "magnetic_order": "none"}, "notes_on_the_results": {"notes": ["The parameters are for atoms at rest. Velocities are for the γ ray of 77.3 keV. The splitting has the sign of eQVzz, for the ground level's tabulated quadrupole moment Q of +547 mb (Stone, IAEA, INDC(NDS)-0833, 2021).", "At Au the isomer shift comes out as +4.19 mm/s.", "By Löwdin's projections in the DFT code, Au's d orbitals hold 9.68 electrons, and dxy + dx²−y² − (dxz + dyz)/2 − dz² is −0.04, with z along the axis of Vzz. These counts move charge from anions to cations, so they compare only between sites with like neighbours, and to about 0.03 electron. A positive imbalance makes Vzz more positive, but uneven p orbitals, which aren't counted, often outweigh it.", "The isomer shift is against a source in Pt, from the density at the nucleus by a straight line that is fitted to the measured shifts of 12 sites. It misses those by nearly a fifth of their range, so the shift isn't given as a value."]}, "run_times": {"this_property": ["r²SCAN single point with electric field gradients (8 atoms, 2,312 k-points): 23 s on 4 vCPUs (AMD EPYC).", "r²SCAN single point with electric field gradients on a coarser k-mesh as a check (8 atoms, 1,183 k-points): 49 s on 4 vCPUs (Intel Xeon).", "r²SCAN single point (8 atoms, 605 k-points): 18 s on 4 vCPUs (AMD EPYC).", "Together these used 6.0 vCPU-minutes."]}}